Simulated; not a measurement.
{"formula": "Zn3(PO4)2", "space_group": "P2_1/c", "property": "relaxed structure and formation energy", "method": {"name": "r²SCAN", "program": "dft", "known_error": "On oxides and halides in our tests, it missed measured formation enthalpies by 0.07 eV per atom and volumes by 1% on average. Its competing phases and elements may have used any of our builds. Put on one zero, their energies agreed within 0.13 meV per atom in nine of ten, but about one magnetic run in fifty ended in another state."}, "notes": ["A learned potential took the relaxation's first steps, and DFT finished it. No distortion of lower symmetry was looked for, except any that an order of spins or orbitals brings, so the crystal may be unstable against one.", "The hull is built from a list of measured and predicted phases of these elements, in the same method. Most of those were relaxed by a learned potential and then loosely by DFT, which in a few left the potential's cell as it was.", "A label such as Zn1 counts that element's sites, in the structure's order.", "The formation energy is relative to hcp Zn, black P (measured enthalpies usually start from red P or else from white P, which lies higher) and O₂ molecules.", "The relaxed crystal is itself among the listed phases, one from the Materials Project.", "The gap in r²SCAN is typically 20 to 30% too narrow, by our tests."], "values": {"formation_energy_eV_per_atom": -2.129, "energy_above_hull_meV_per_atom": 0, "cohesive_energy_eV_per_atom": 4.74, "band_gap_eV": 4.3, "gap_is_direct": false, "least_direct_gap_eV": 4.41, "density_g_per_cm3": 4.02, "volume_Å3_per_atom": 12.25, "magnetic_order": "none", "dimensions_of_bonding": 3, "is_polar": false, "nearest_neighbours_Å": {"P–O": 1.53, "Zn–O": 1.93}, "neighbours": {"Zn1": "6 O (2 at 1.98, 2 at 2.18 and 2 at 2.22 Å) [ZnO₆ octahedron, uneven bonds, angles 83 to 97°]", "Zn2": "5 O (4 at 1.93 to 2.01 and 1 at 2.39 Å)", "P": "4 O at 1.53 to 1.56 Å", "O1, O3 and O4": "1 P at 1.53 to 1.56 Å and 2 Zn (1 at 1.93 to 1.98 and 1 at 2.18 to 2.39 Å)", "O2": "1 P at 1.55 Å and 2 Zn at 1.96 and 2.01 Å"}, "shortest_distances_of_other_pairs_Å": {"Zn–Zn": 3.0}, "lowest_mixture_of_other_formulas": [{"formula": "Zn4O(PO4)2", "space_group": "P2_1", "share_of_atoms": 0.577, "formation_energy_eV_per_atom": -2.059, "structure_is_by_analogy": true}, {"formula": "Zn2P2O7", "space_group": "Pbcm", "share_of_atoms": 0.423, "formation_energy_eV_per_atom": -2.188, "structure_is_from": "the Materials Project"}], "energy_above_that_mixture_meV_per_atom": -15}, "measured": ["Measured on Zn3(PO4)2 (monoclinic, C2/c): density 3.83 g/cm³.", "Measured on Zn3(PO4)2 (phase not stated): density 3.83 g/cm³.", "Measured on Zn3(PO4)2 (phase not stated): formation enthalpy -2892 kJ/mol (298 K).", "Measured on Zn3P2O8 (C2/c): volume 12.80 Å³/atom (diffraction)."], "structure": {"cell": {"a": 5.042, "b": 8.426, "c": 8.656, "beta": 119.97}, "sites": [["Zn", "2a", 0, 0, 0], ["Zn", "4e", 0.0419, 0.1386, 0.6187], ["P", "4e", 0.3367, 0.6912, 0.3046], ["O", "4e", 0.184, 0.6425, 0.7487], ["O", "4e", 0.1923, 0.5794, 0.1411], ["O", "4e", 0.2753, 0.6315, 0.4503], ["O", "4e", 0.3167, 0.1976, 0.1261]], "relaxed_in": "r²SCAN", "before_relaxation": {"source": "a calculated one from the Materials Project", "space_group": "P2_1/c", "cell": {"a": 5.037, "b": 8.439, "c": 8.643, "beta": 119.85}, "sites": [["Zn", "2a", 0, 0, 0], ["Zn", "4e", 0.0447, 0.1379, 0.6201], ["P", "4e", 0.3361, 0.6911, 0.3036], ["O", "4e", 0.183, 0.6433, 0.7478], ["O", "4e", 0.1932, 0.5801, 0.1403], ["O", "4e", 0.2744, 0.6307, 0.4488], ["O", "4e", 0.3181, 0.198, 0.1271]]}}, "notes_on_the_results": {"notes": ["Through its 6 O, Zn1 shares edges with 2 Zn, and corners with 2 Zn (Zn–O–Zn 118°) and 6 P. Through its 5 O, Zn2 shares edges with 2 Zn and 1 P, and corners with 1 Zn (Zn–O–Zn 118°) and 3 P. Through its 4 O, P shares an edge with 1 Zn, and corners with 6 Zn.", "The Zn₂P₂O₇ in the mixture lies 3 meV per atom below a measured form, which is in space group C2/c (COD 2310787).", "Another structure of this formula, a measured one (COD 1534346) in space group C2/c, lies 5 meV per atom below the crystal, which counts as a tie, and its volume is about 6% larger.", "No moments survive from a start with parallel spins.", "The band gap is indirect, from the zone-boundary point k = (0.5, 0, 0) to Γ. The least direct gap lies at Γ. Here k is in the reciprocal axes of the conventional cell."]}, "run_times": {"relaxation_and_ground_state": ["r²SCAN single point, 2 runs (26 atoms): 9 s (36 k-points, spin-polarised) and 13 s (144 k-points) on 16 vCPUs (AMD EPYC).", "r²SCAN relaxation (26 atoms, 36 k-points, 5 steps): 11 s on 16 vCPUs (AMD EPYC).", "r²SCAN single point with band energies, 2 runs (26 atoms, 36 k-points): 9 s (bands at 20 k-points) and 14 s (bands at 86 k-points) on 16 vCPUs.", "Together these used 15 vCPU-minutes."]}}